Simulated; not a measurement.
{"property": "capture of carriers at a defect's level", "host": "crystalline InGaZnO₄, with Ga and Zn ordered in rows", "formula": "InGaZnO4", "space_group": "P2/m", "defect": "Zn on a site of Ga next to Zn on a site of Ga", "symbol": "Zn_Ga–Zn_Ga", "level": "(-1/-2)", "series": ["Capture at the levels of Zn_Ga–Zn_Ga in crystalline InGaZnO₄, with Ga and Zn ordered in rows", "Capture at the (-1/-2) level of Zn_Ga in crystalline InGaZnO₄, with Ga and Zn ordered in rows, alone and with a neighbouring defect"], "method": "Every value is calculated by DFT, and not measured, in our plane-wave PAW DFT code. Each is under its method's name: the screened hybrid HSE06; DD-r²SCAN, which is r²SCAN with a share of 1/ε∞ = 0.247 of unscreened exact exchange; the middle-range hybrid HISS; or plain r²SCAN, whose gap is too narrow. The cell has 168 sites, on r²SCAN's lattice, with one mean-value k-point and smooth cutoffs centred on 510 eV (HSE06 and HISS) and 540 eV (DD-r²SCAN and r²SCAN). Each charge's start came from a search of many sites, shapes and spins in r²SCAN and HSE06, on an earlier build. HSE06 relaxed those starts. To find two states that a downhill path joins, one charge's structure is then given the other charge and relaxed. Each method relaxed both states at those spins, and followed each along the line through the minima, with closed shells kept unpolarised. Lower electronic states were searched for at both minima's structures, and not at the other points. The points take a looser SCF tolerance than the default, which moved a test's energy by under 0.2 meV. Where the carrier leaves its orbital on the defect, the difference of the two curves is extended as a straight line. Levels have Kumagai and Oba's correction (Phys. Rev. B 89, 195205), and count from that method's own band edges. The ions beyond the cell are added, as a second vibration that a point charge displaces, to the relaxation energies, Huang–Rhys factors, light, barriers and cross-sections. Cross-sections follow Alkauskas, Yan and Van de Walle (Phys. Rev. B 90, 075202), on each method's anharmonic curves. All take HSE06's electron–phonon coupling with the bands within 26 meV of the edge, uncorrected for the cell's charge, and a point charge's Sommerfeld factor at HSE06's harmonic mean mass. That analysis is by our own code. There is no spin–orbit coupling, dispersion term, vibrational entropy or narrowing of the gap by vibrations.", "lab_check": {"result": "This kind missed most of the marks that were set before it was compared with measurements. Only its levels passed. The figures are HSE06's, mostly for Si, Ge and GaN, and no gate oxide or silicon nitride was checked.", "levels": "Passed in HSE06 and DD-r²SCAN, and missed in the other two. 55 of 57 were found, and missed by 0.13 eV on average (10% of the gap), and by up to 0.67. DD-r²SCAN's missed by 0.13, HISS's by 0.18 and r²SCAN's by 0.28. Differences within a host missed by 0.14 eV, which is 90% of their mean size, though those over 0.2 eV had the right sign in 93% of pairs. The only three in oxides (Ga₂O₃ and ZnO) were all about 0.4 eV too shallow (34 to 71% of their depth). HSE06's gaps of GaN and AlN are 8% too narrow, and the other hybrids' 5 to 16% too wide. Oxides' gaps may be further off.", "relaxation_energies": "Missed. 20 were too large by 0.17 eV on average (53% of the measured mean), as an offset and not a factor, and the other hybrids' were larger still. In GaN about 0.07 eV of that comes from how the measured ones are defined. Changes within a host were good to 28%, and those over 0.1 eV had the right sign in 96% of pairs. Ten phonon energies were 37% too low, largely as they leave out the ions beyond the cell.", "light": "Missed. All 16 energies were too low, by 0.45 eV on average (17%; DD-r²SCAN's missed by 12% and HISS's by 11%) and by up to 1.3 in ZnO, though changes over 0.2 eV within a host all had the right sign. Ten widths in GaN were within 11% on average, but their order was unreliable.", "cross_sections": "Missed badly. 30 of 44 got a value. The 16 that release under three times their relaxation energy were off by a median factor of 10, and by up to 10⁵. The other 14 were off by a median factor of about 6,000, and by up to 10¹⁰ or more, nearly all too low, as were all 7 at attractive centres.", "barriers": "Missed. The cross-sections' own had a value for only 11, which missed by 0.02 eV on average, or as much as their size. Of the 16 classical barriers on the curves, 8 were under 0.1 eV, and the rest were 0.12 to 2.3 eV. So a high barrier or a small cross-section here doesn't show that the real capture is slow."}, "known_error": "A random sample, of 69 levels of 25 defects, was repeated in HSE06 in a cell about twice as large, at one k-point. In gaps over 2 eV the levels moved by 0.3% of the gap on average, the relaxation energies by 1.5% of their mean and the barriers by 5% of theirs. In narrower gaps those were 1.3%, 7% and 27%, the last mostly in a few cases. Cross-sections typically moved under twofold, but at worst by over 10⁵ (in Ge). By the later, fuller set of those repeats, about one in nine distances between the minima, and one in seven Huang–Rhys factors, moved by 10% or more. Searching 26 crossings in all coordinates changed their barriers by about 20% of their mean, and lowered 5 by over 0.1 eV. In a small cell, VASP's HSE06 repeated 172 sums of the two relaxation energies to 0.3% of their mean in the wider gaps, and to 0.5% in the narrower. In one more it ended in another electronic state, and was 55% higher. A barrier that rests on an extended curve is rough. Searching 61 defects again, with three times the random moves, found a lower state at 7 of their 183 stable charges (4%).", "definitions": "Q is the mass-weighted distance along the straight line from the higher charge's minimum (x = 0) to the lower's (x = 1). A charge's relaxation energy is its energy at the other's structure above its own minimum. Its phonon energy is from the cell's curvature along Q about that minimum, and its Huang–Rhys factor counts the phonons in its relaxation. A barrier on the curves is the least classical energy at which the two states meet, with the carrier at its band's edge. Tunnelling or a crossing off the line can make a real activation energy far lower, and a repulsive centre's field adds to it. Marcus's is (released − λ)²/4λ, for the mean relaxation energy λ, where the two are within twofold. A capture is inverted if it releases more than the final charge's relaxation energy. Light's energies are vertical ones, between the level and that band's edge. They're given where they lie in the gap and both charges keep the carrier on the defect, and don't show that it glows. A width is at half height, for a Gaussian. It takes one vibration along the line for all those in the cell, and so is narrower than they would give wherever soft and stiff ones both take part. A cross-section is for direct capture by many phonons alone, into one final structure, and is the coefficient over √(3kT/m), with the density-of-states mass. It leaves out capture through excited or hydrogen-like states, other vibrations, Auger capture and light, so a real one can be far larger. The carrier is taken to be in its band, though many oxides trap holes by themselves. A host's atom between the sites, with an empty site beside it, has sometimes just swung aside by about 1 Å, with its bonds whole. A small v is a vacancy.", "notes_with_values_in_HSE06_unless_they_name_another_method": ["Some of these results are doubtful; see the notes after them."], "band_gap_eV": {"HSE06": 3.02, "DD-r²SCAN": 4.08, "HISS": 4.04, "r²SCAN": 1.79}, "level_above_valence_band_eV": {"HSE06": 1.19, "DD-r²SCAN": 1.85, "HISS": 1.74, "r²SCAN": 0.66}, "distance_between_the_minima_u½Å": {"HSE06": 3.46, "DD-r²SCAN": 3.77, "HISS": 3.91, "r²SCAN": 1.15}, "longest_move_of_an_atom_Å": {"HSE06": 0.2, "DD-r²SCAN": 0.23, "HISS": 0.24, "r²SCAN": 0.08}, "part_of_each_relaxation_energy_from_ions_beyond_the_cell_eV": 0.26, "states": [{"charge": -1, "net_spin_μB": 1, "structure_in_HSE06": "One Zn lies on a 5-fold site of Ga, with 5 O at 1.96 to 2.27 Å. One Zn lies on a 5-fold site of Ga, with 5 O at 1.96 to 2.27 Å. Those two atoms are 3.50 Å apart.", "relaxation_is_a_rough_one_from_an_extended_curve_in": "r²SCAN", "relaxation_energy_eV": {"HSE06": 0.7, "DD-r²SCAN": 0.94, "HISS": 1.09, "r²SCAN": 0.42}, "phonon_energy_meV": {"HSE06": 21, "DD-r²SCAN": 23, "HISS": 23, "r²SCAN": 33}, "Huang_Rhys_factor": {"HSE06": 25.0, "DD-r²SCAN": 34.0, "HISS": 39.0, "r²SCAN": 8.4}}, {"charge": -2, "net_spin_μB": 0, "structure_in_HSE06": "One Zn lies on a 5-fold site of Ga, with 5 O at 1.95 to 2.41 Å. One Zn lies on a 5-fold site of Ga, with 5 O at 1.95 to 2.42 Å. Those two atoms are 3.29 Å apart.", "relaxation_energy_eV": {"HSE06": 1.14, "DD-r²SCAN": 1.31, "HISS": 1.39, "r²SCAN": 0.48}, "phonon_energy_meV": {"HSE06": 27, "DD-r²SCAN": 28, "HISS": 28, "r²SCAN": 37}, "Huang_Rhys_factor": {"HSE06": 36.0, "DD-r²SCAN": 42.0, "HISS": 45.0, "r²SCAN": 9.6}}], "electron_capture": {"reaction": "Zn_Ga–Zn_Ga(-1) + e⁻ → Zn_Ga–Zn_Ga(-2)", "centre": "repulsive", "energy_released_eV": {"HSE06": 1.83, "DD-r²SCAN": 2.23, "HISS": 2.3, "r²SCAN": 1.13}, "barrier_on_the_curves_eV": {"HSE06": 0.09}, "Marcus's_barrier_eV": {"HSE06": 0.22, "DD-r²SCAN": 0.27, "HISS": 0.23, "r²SCAN": 0.26}, "emitted_light_eV": {"HSE06": 0.69, "DD-r²SCAN": 0.92, "HISS": 0.91, "r²SCAN": 0.65}, "its_width_at_0_K_eV": {"HSE06": 0.48, "DD-r²SCAN": 0.49, "HISS": 0.5, "r²SCAN": 0.39}, "absorbed_light_that_frees_the_carrier_eV": {"HSE06": 2.53, "DD-r²SCAN": 3.17, "HISS": 3.39}, "doubts_on_the_cross_section": "With the coupling at Zn_Ga–Zn_Ga(-1) instead, HSE06 gives 1.4e-19 cm².", "direct_multiphonon_cross_section_at_300_K_cm²": {"HSE06": 6.1e-18, "DD-r²SCAN": 8.7e-19, "HISS": 1.1e-18, "r²SCAN": 2.1e-19}, "its_range_among_the_hybrids_in_decades": 0.8, "in_HSE06": {"coupling_eV_per_u½Å": 0.011, "coupling_taken_at": "Zn_Ga–Zn_Ga(-2)", "Sommerfeld_factor_at_300_K": 0.041, "coefficient_at_300_K_cm³_per_s": 1.4e-10, "cross_section_cm²": {"150 K": 8.6e-19, "450 K": 1.6e-17}, "its_activation_energy_near_300_K_eV": 0.07}}, "hole_capture": {"reaction": "Zn_Ga–Zn_Ga(-2) + h⁺ → Zn_Ga–Zn_Ga(-1)", "centre": "attractive", "energy_released_eV": {"HSE06": 1.19, "DD-r²SCAN": 1.85, "HISS": 1.74, "r²SCAN": 0.66}, "barrier_rests_on_an_extended_curve_in": "HSE06, DD-r²SCAN, HISS and r²SCAN", "barrier_on_the_curves_eV": {"DD-r²SCAN": "0.3 to 0.5, by where the extension begins", "r²SCAN": 0.04}, "Marcus's_barrier_eV": {"HSE06": 0.02, "DD-r²SCAN": 0.12, "HISS": 0.05, "r²SCAN": 0.03}, "emitted_light_eV": {"HSE06": 0.49, "DD-r²SCAN": 0.91, "HISS": 0.66}, "its_width_at_0_K_eV": {"HSE06": 0.35, "DD-r²SCAN": 0.37, "HISS": 0.39}, "absorbed_light_that_frees_the_carrier_eV": {"HSE06": 2.33, "DD-r²SCAN": 3.16, "HISS": 3.14, "r²SCAN": 1.14}, "doubts_on_the_cross_section": "With the coupling at Zn_Ga–Zn_Ga(-2) instead, HSE06 gives 1.5e-15 cm². A value over 2.1e-14 cm² passes what s-wave scattering allows at 300 K, so it only shows that the capture is very fast.", "direct_multiphonon_cross_section_at_300_K_cm²": {"HSE06": 6.3e-14, "HISS": 2.3e-14, "r²SCAN": 1.1e-13}, "its_range_among_the_hybrids_in_decades": 0.4, "in_HSE06": {"coupling_eV_per_u½Å": 0.03, "coupling_taken_at": "Zn_Ga–Zn_Ga(-1)", "Sommerfeld_factor_at_300_K": 35.0, "coefficient_at_300_K_cm³_per_s": 5.2e-07, "cross_section_cm²": {"150 K": 7.9e-14, "450 K": 7.1e-14}, "its_activation_energy_near_300_K_eV": 0.0}}, "agreement_between_methods": {"the_level_lies": {"in the gap's lower half": "HSE06, DD-r²SCAN, HISS and r²SCAN"}, "the_lower_barrier_on_the_curves_is": {"the electron's": "HSE06", "neither, within 0.05 eV or both too high": "HISS", "the hole's": "r²SCAN"}, "the_electron's_capture_is": {"inverted": "HSE06, DD-r²SCAN, HISS and r²SCAN"}, "the_hole's_capture_is": {"inverted": "HSE06, DD-r²SCAN, HISS and r²SCAN"}, "range_of_λ_among_the_hybrids_as_percent_of_its_mean": 29}, "atoms_in_HSE06": {"orbital_that_takes_the_carrier": "By Löwdin's projections at x = 0.5 and one k-point, which can make like atoms differ, it has 60% on O7 (mostly p) and 5% on O9 (mostly p), and 2% on the half of the atoms that is furthest from the defect.", "bonds_and_near_distances_that_change_most_Å_from_-1_to_-2": ["Zn3–O7 2.468 → 2.089", "O8–Zn2 2.272 → 2.419", "O9–Zn1 2.274 → 2.408", "Zn3–O10 1.952 → 2.068", "O7–Zn2 2.043 → 1.947", "O7–Zn1 2.043 → 1.949"], "columns": "atom | place at x = 0, in Å from the defect's middle | move to x = 1, in Å | moments at x = 0 and 1, in μB | Bader charges likewise", "nearest_atoms": ["Zn1 | -0.88 1.52 0.00 | -0.01 -0.13 -0.02 | 0.01 0.00 | 1.35 1.34", "Zn2 | 0.88 -1.52 0.00 | -0.11 0.06 -0.01 | 0.01 0.00 | 1.35 1.34", "O1 | 2.48 -0.48 -0.43 | -0.03 -0.02 -0.01 | 0.00 0.00 | -1.32 -1.33", "O2 | 0.83 2.39 -0.42 | -0.03 -0.02 -0.01 | 0.00 0.00 | -1.32 -1.33", "O3 | -2.59 2.45 -0.31 | 0.01 -0.02 -0.01 | 0.00 0.00 | -1.33 -1.33", "O4 | 0.84 -3.47 -0.31 | -0.01 0.02 -0.02 | 0.00 0.00 | -1.33 -1.33", "O5 | 0.76 -1.45 1.99 | 0.01 -0.01 0.01 | 0.02 0.00 | -1.31 -1.32", "O6 | -0.88 1.39 2.00 | 0.00 0.01 0.00 | 0.02 0.00 | -1.31 -1.32", "O7 | -0.90 -0.52 -0.19 | -0.01 -0.01 -0.20 | 0.77 0.00 | -0.82 -1.31", "O8 | 0.78 -1.42 -2.27 | 0.07 -0.03 -0.17 | 0.03 0.00 | -1.32 -1.35", "O9 | -0.84 1.38 -2.27 | 0.01 0.08 -0.16 | 0.04 0.00 | -1.32 -1.35", "Zn3 | -0.90 -0.52 -2.66 | 0.01 0.01 0.18 | 0.03 0.00 | 1.35 1.36", "O10 | -0.95 -0.55 -4.61 | -0.01 -0.01 0.07 | 0.01 0.00 | -1.31 -1.30"]}, "curves_in_HSE06": {"columns": "x | Q in u½Å | the cell's energy in eV above its own minimum, of Zn_Ga–Zn_Ga(-1) | of Zn_Ga–Zn_Ga(-2). Brackets mark a point that the curve leaves out, as one charge's electrons are changing their state there or before it, and a dash one that wasn't obtained.", "points": ["-1.83 | -6.34 | 2.611 | 6.124", "-1.38 | -4.76 | 1.413 | 4.437", "-0.93 | -3.23 | 0.619 | 3.025", "-0.50 | -1.75 | 0.171 | 1.895", "0.00 | 0.00 | 0.000 | 0.882", "0.25 | 0.87 | 0.036 | 0.512", "0.50 | 1.73 | 0.132 | 0.237", "0.75 | 2.60 | 0.269 | 0.062", "1.00 | 3.46 | 0.436 | 0.000", "1.38 | 4.78 | (0.790) | 0.167", "1.71 | 5.92 | (1.326) | 0.642", "2.01 | 6.95 | – | 1.455", "2.28 | 7.89 | – | 2.672"]}, "host_crystal": {"primitive_cell_Å": ["6.6346 0.0248 0.0275", "-1.6479 2.8543 0.0000", "1.6985 0.9806 8.6074"], "supercell_matrix": [[-2, -3, 1], [0, 3, -1], [-1, -3, -1]], "nearest_image_Å": 13.2, "means_over_directions_in_r²SCAN": {"optical_permittivity": 4.05, "static_permittivity": 11.9, "mean_longitudinal_optical_phonon_meV": 70}, "masses_of_one_band_and_valley_in_HSE06": {"electron": {"density_of_states": 0.25, "harmonic_mean": 0.25}, "hole": {"density_of_states": 2.1, "harmonic_mean": 1.7}}}, "notes_on_the_results": {"notes_with_values_in_HSE06_unless_they_name_another_method": ["In the search for starts this pair at -2 lay above its separated parts at every Fermi level, so there it isn't bound, and would last only while they can't move."]}, "run_times": ["HSE06 relaxation and search for lower electronic states in our DFT code, 3 runs (168 atoms): 25 to 39 s each on one H100.", "HSE06 in our DFT code: both charges' relaxations, the points of both curves, and the searches for lower electronic states (168 atoms): 206 s on one H100.", "HSE06 relaxation of the perfect supercell, and band edges in the primitive cell, in our DFT code (168 atoms): 20 s on one H200.", "HSE06 electron–phonon couplings with the band edges in our DFT code (168 atoms): 171 s on one H100.", "DD-r²SCAN in our DFT code: both charges' relaxations, the points of both curves, and the searches for lower electronic states (168 atoms): 281 s on one H100.", "DD-r²SCAN relaxation of the perfect supercell, and band edges in the primitive cell, in our DFT code (168 atoms): 27 s on one H200.", "HISS in our DFT code: both charges' relaxations, the points of both curves, and the searches for lower electronic states (168 atoms): 282 s on one H100.", "HISS relaxation of the perfect supercell, and band edges in the primitive cell, in our DFT code (168 atoms): 41 s on one H200.", "r²SCAN in our DFT code: both charges' relaxations, the points of both curves, and the searches for lower electronic states (168 atoms): 1,038 s on 32 vCPUs (AMD EPYC 9755).", "r²SCAN relaxation of the perfect supercell, and band edges in the primitive cell, in our DFT code (168 atoms): 18 s on 32 vCPUs (AMD EPYC)."]}